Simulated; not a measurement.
{"formula": "Sc2Hf3Co2", "space_group": "C2/m", "property": "magnetic moments under pressure", "method": {"name": "r²SCAN, from cells of slightly less and more volume with the shape and atoms relaxed, at 0 K", "program": "dft", "known_error": "In our tests of r²SCAN on three strongly magnetic metals, the net moment's fall with pressure was within 12% of the measured one in two of them, but three times too small in YFe₂, and in 29 crystals whose d ln m/d ln V was 1 or more, another meta-GGA found no magnetic order in half, and typically differed by a factor of two in the rest."}, "notes": ["The values leave out spin–orbit coupling.", "The remaining notes are on the crystal's structure and ground state.", "r²SCAN puts the magnetic metals Cr, Fe and Co too low in energy beside many of their compounds, so one that has been made can seem unstable, most of all where that element is among its competing phases.", "r²SCAN can give a metal moments that are too large, or that the real one lacks, and can choose the wrong order."], "structure": {"cell": {"a": 11.207, "b": 3.251, "c": 8.217, "beta": 115.69}, "sites": [["Sc", "4i", 0.3447, 0, 0.1906], ["Hf", "2a", 0, 0, 0], ["Hf", "4i", 0.1182, 0, 0.4396], ["Co", "4i", 0.3277, 0, 0.7634]], "relaxed_in": "r²SCAN", "starting_structure": "a calculated one from the Alexandria database"}, "values": {"log_moment_slope_with_log_volume": 2.64, "hydrostatic_bulk_modulus_GPa": 98.7}, "ground_state": {"method": "r²SCAN", "program": "dft", "energy_above_hull_meV_per_atom": 71, "magnetic_order": "antiferromagnetic"}, "notes_on_the_results": {"notes": ["With 2% less and more volume (steps of 0.02 in ln V), and the shape and atoms relaxed, in the same magnetic order, the pressure changes by +2.04 and −1.90 GPa, which is a bulk modulus of 98.7 GPa. Each 1% of volume changes a by 0.35%, b by 0.33% and c by 0.35%, and the angles too.", "The integral of the spin density's size, which is 0.48 μB per atom, changes by −5.35% when squeezed and by +5.21% when stretched, so d ln m/d ln V is 2.64."]}, "run_times": {"this_property": ["r²SCAN relaxation in a fixed cell, 9 runs (14 atoms, 405 k-points, spin-polarised): from 2.5 min (2 steps) to 5.2 min (3 steps) on 16 vCPUs, summing to 32 min."]}}